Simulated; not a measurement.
{"formula": "Hf3ZrO8", "space_group": "P1", "property": "point defect", "of": {"defect": "Nb on Zr's site"}, "method": {"name": "r²SCAN supercell at one k-point, searched from several starting structures in PBEsol, relaxed in VASP, given its energies by single points in our DFT code, corrected for its size, and set against HSE06's band edges", "program": "VASP 6.6.1 for the supercells' structures, with our DFT code for their energies, our DFT code for the band edges and the permittivity, and pydefect 0.10.1 for the correction", "known_error": "Twenty donors' levels were 0.15 eV from measured ones on average, but the seven deeper than 0.1 eV were 0.4 off and the worst 1.4; formation energies were 0.5 eV off for Schottky and Frenkel pairs, nearly all in halides, and a like calculation of neutral oxygen vacancies was 0.8 eV off. All those tests but the oxygen vacancies' had VASP's energies for the supercells, and not our DFT code's. The cells weren't relaxed again in our DFT code, which would usually change the energies only slightly. A capture's relaxation and emission peak are more sensitive to that."}, "notes": ["Charges from +1 to −1 were calculated, in a supercell of 96 atoms whose images lie 10.5 Å apart. There, at one mean-value k-point, away from Γ, VASP relaxed nine defect structures with PBEsol, and then, with r²SCAN, the best at each charge that the defect held. A relaxation stops, often at its first step in the second functional, once it is predicted to gain under 4 meV more in the first or 8 meV in the second, and that gain is counted. One that runs out of steps may have up to 50 meV left. The size correction (after Kumagai and Oba) uses a static permittivity of 20 to 25 by axis.", "Where Nb has a partly filled d or f shell, its levels are less sure, since r²SCAN misplaces such a shell.", "Each charge's spin was chosen in PBEsol, at a k-point that splits degenerate levels, so a higher one may be the true one. Only the nearest neighbours are listed, so longer bonds may be left out. HSE06 often makes so wide a gap too narrow, by a few tenths of an eV or, in the widest, by over 2 eV, so levels may lie further from one edge or both than is given, and one just inside the true gap may be missed. The edges' error also passes into the formation energies of charged states, and of those with a shallow or localised carrier.", "The remaining notes are on the crystal's structure and ground state.", "The gap in r²SCAN is typically 20 to 30% too narrow, by our tests."], "values": {"host_band_gap_eV": 5.78, "stable_charges": [1, 0, -1], "transition_levels": [{"charges": "+1/0", "above_valence_band_eV": 3.93, "below_conduction_band_eV": 1.85}, {"charges": "0/-1", "above_valence_band_eV": 4.39, "below_conduction_band_eV": 1.39}], "formation_energy_with_fermi_level_at_valence_band_top_eV": {"+1": -3.4, "0": 0.54, "-1": 4.93}, "formation_energy_with_fermi_level_in_mid_gap_eV": -0.51, "growth_for_these_energies": {"favours_the_defect": "most", "chemical_potentials_from_elements_at_0_K_eV": {"Nb": -1.34, "Zr": -4.18}, "in_equilibrium_with": ["the phases into which the crystal would decompose, in its place", "solid HfO₂ from the Materials Project", "solid NbO₂ from the Materials Project"]}, "unpaired_electrons": {"+1": 0, "0": 1, "-1": 2}, "capture_of_a_carrier": {"charge_before": 0, "captures": "hole", "zero_phonon_line_eV": 3.93, "relaxation_energy_eV": null, "mean_phonon_energy_meV": null, "huang_rhys_factor": null, "classical_barrier_to_nonradiative_capture_eV": null, "emission_peak_if_radiative_eV": null, "emission_width_at_300_K_eV": null}}, "structure": {"cell": {"a": 5.041, "b": 5.069, "c": 5.256, "alpha": 90.09, "beta": 90.01, "gamma": 90.15}, "sites": [["Hf", "1a", 0, 0, 0], ["Hf", "1a", 0, 0.5007, 0.4353], ["Hf", "1a", 0.5346, 0.5004, 0.9356], ["Zr", "1a", 0.5329, 0.0008, 0.4989], ["O", "1a", 0.1954, 0.1417, 0.3358], ["O", "1a", 0.2008, 0.6429, 0.1035], ["O", "1a", 0.3369, 0.1406, 0.8374], ["O", "1a", 0.3373, 0.6371, 0.6027], ["O", "1a", 0.7301, 0.2514, 0.1981], ["O", "1a", 0.7312, 0.7498, 0.2353], ["O", "1a", 0.8069, 0.2504, 0.7001], ["O", "1a", 0.8076, 0.7491, 0.7367]], "relaxed_in": "r²SCAN", "starting_structure": "an ordered model of a disordered alloy, made by putting other elements into a structure from the Materials Project or the Crystallography Open Database and relaxing it with the learned potential PET-OMat"}, "ground_state": {"method": "r²SCAN", "program": "our DFT code", "energy_above_hull_meV_per_atom": 20, "magnetic_order": "none"}, "notes_on_the_results": {"notes": ["Aligned by the mean electrostatic potential, HSE06's valence-band top lies 0.72 eV below r²SCAN's, and its conduction-band bottom 0.43 eV above r²SCAN's, whose gap is 4.63 eV with the supercell's settings. These values leave out spin–orbit coupling, which narrows the ground state's gap by 0.03 eV. Unless it is said below, a deep level stays put while those edges move, so its depth changes by that edge's shift.", "The formation energies and levels are from single points in our DFT code with r²SCAN, at the same k-point, on the structures that VASP relaxed: the perfect cell's and the defect's at charges of +1, 0 and −1. The elements' energies are our DFT code's too, as the chemical potentials are. The structures, the spins, the orbitals that decide which states count and the relaxation that follows a capture are VASP's. So are r²SCAN's own gap and band edges above, and the energy by which the perfect crystal traps a carrier, which therefore compares only roughly with the energies here.", "At a charge of +1, it has 7 O at 1.93 to 2.25 Å, where Zr had 7 O at 2.04 to 2.26 Å. At a charge of 0, with one unpaired electron and 90% of the atoms' spin on one Nb, it has 7 O at 2.05 to 2.26 Å, where Zr had 7 O at 2.04 to 2.26 Å. At a charge of −1, with two unpaired electrons and 89% of the atoms' spin on one Nb, it has 7 O at 2.14 to 2.33 Å, where Zr had 7 O at 2.04 to 2.26 Å.", "These energies put the crystal 20 meV per atom above its competing phases of other formulas, which is within the functional's error, so it is taken as level with them, which narrows the chemical potentials' range or fixes them.", "At a charge of 0 the defect can capture a hole from the valence-band top, which frees 3.93 eV. The energy that the atoms then give to phonons is too sensitive to the small forces that were left on the initial structure, so it isn't given, and nor is what follows from it. Any error in HSE06's gap passes into these energies. The hole is taken from its band's edge, though by this method it first traps itself in this crystal, by 0.54 eV, which would lower the zero-phonon line by as much.", "O₂ is taken as no richer than at 1000 K and 1 bar, and all else is at 0 K. With the Fermi level less than 3.40 eV above the valence-band top, or less than 0.85 eV below the conduction-band bottom, its energy is below zero, so it would form until it had pushed the Fermi level back."]}, "run_times": {"this_property": ["Our DFT code, r²SCAN single point, 5 runs: from 11 s (12 atoms, 90 k-points) to 2.5 min (96 atoms, 1 k-point, charged cell) on 4 vCPUs, summing to 7.2 min.", "Our DFT code, HSE06 single point with band energies (12 atoms, 36 k-points, bands at 2 k-points): 37 s on 16 vCPUs (AMD EPYC).", "Our DFT code, r²SCAN single point with band energies (12 atoms, 128 k-points, bands at 4 k-points): 13 s on 4 vCPUs (AMD EPYC).", "Our DFT code, r²SCAN DFPT Γ-point phonons, permittivity and Born charges with their ground state (12 atoms, 90 k-points, 90-point k-mesh for the density and further k-points of its own for the field's response): 76 s on 16 vCPUs (Intel Xeon).", "pydefect, finite-size charge corrections, 11 runs: 2 to 3 s each on 4 vCPUs (AMD EPYC), summing to 30 s.", "Its runs, timed or not, include those on the perfect crystal, and any on an element, but not those behind its hull of competing phases."]}}